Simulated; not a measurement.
{"formula": "IrSb3S6", "space_group": "P2_1/m", "property": "band gap", "method": {"name": "HSE06, without phonons or spin–orbit coupling, but for the values that name the coupling", "program": "dft", "known_error": "In our tests on nine compounds of Pd, Pt or Ir without moments, none an oxide, fluoride or chloride, HSE06 missed the measured gap by 0.3 eV on average, either way."}, "notes": ["In our tests on eight semiconductors of Ru or Ir, HSE06's gaps were 0.3 eV wider than measured on average, and r²SCAN's were the nearer in six.", "HSE06's band edges were sought on its k-mesh, at points where the ground state's bands lie at or near their edges, and where its own levels pointed to a narrower gap. So a place that symmetry doesn't fix is usually taken from those bands, and is only rough.", "The change that spin–orbit coupling makes to the gap is from HSE06 made self-consistent with it.", "Coordinates of k are in the reciprocal axes of the conventional cell."], "values": {"band_gap_eV": 1.27, "gap_type": "indirect", "valence_top_at": "near k = (0.29, 0, 0.46)", "conduction_bottom_at": "near k = (0.5, 0.28, 0)", "least_direct_gap_eV": 1.34, "least_direct_gap_at": "near k = (0.33, 0, 0.38)", "band_gap_with_spin_orbit_eV": 1.26, "least_direct_gap_with_spin_orbit_eV": 1.31}, "structure": {"cell": {"a": 8.81, "b": 3.704, "c": 13.868, "beta": 92.99}, "sites": [["Ir", "2e", 0.1659, 0.25, 0.0427], ["Sb", "2e", 0.3196, 0.25, 0.5308], ["Sb", "2e", 0.4943, 0.25, 0.8523], ["Sb", "2e", 0.9654, 0.25, 0.2831], ["S", "2e", 0.3201, 0.25, 0.1878], ["S", "2e", 0.5873, 0.25, 0.5921], ["S", "2e", 0.6763, 0.25, 0.0049], ["S", "2e", 0.692, 0.25, 0.3196], ["S", "2e", 0.9578, 0.25, 0.6038], ["S", "2e", 0.9874, 0.25, 0.9098]], "relaxed_in": "r²SCAN+rVV10", "starting_structure": "a calculated one from the Alexandria database"}, "ground_state": {"method": "r²SCAN+rVV10", "program": "dft", "energy_above_hull_meV_per_atom": 60, "band_gap_eV": 0.74, "band_gap_with_spin_orbit_eV": 0.74, "magnetic_order": "none"}, "run_times": {"this_property": ["HSE06 single point with band energies (20 atoms, 36 k-points, bands at 12 k-points): 36 s on 32 vCPUs (AMD EPYC).", "HSE06 single point with band energies (20 atoms, 10 k-points, bands at 4 k-points): 22 s on 16 vCPUs (AMD EPYC).", "HSE06+SOC single point with band energies (20 atoms, 10 k-points, bands at 4 k-points): 1.9 min on 32 vCPUs (AMD EPYC).", "Together these used 87 vCPU-minutes."]}}